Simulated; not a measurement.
{"formula": "CaMgAsCl", "space_group": "R-3m", "property": "spin–orbit splittings at the band edges", "method": {"name": "r²SCAN with spin–orbit coupling", "program": "dft", "known_error": "In our tests on 11 semiconductors with no atom heavier than tellurium, r²SCAN's split-off energies were typically 5% under the measured ones (in Carrier and Wei, arXiv:cond-mat/0403409), while its gaps are usually too narrow, and its spin splittings have had only one test against measurement (Sakano et al., arXiv:1205.3005)."}, "notes": ["The bands, and so the gap, were made self-consistent with spin–orbit coupling, with no atom moved.", "The crystal has an inversion, which with time reversal keeps every level twofold, so no band's spins are split.", "Coordinates of k are in the reciprocal axes of the conventional cell.", "The remaining notes are on the crystal's structure and ground state.", "The gap in r²SCAN+rVV10 is typically 20 to 30% too narrow, by our tests."], "values": {"r²SCAN_gap_without_the_coupling_eV": 2.35, "r²SCAN_gap_with_the_coupling_eV": 2.26, "valence_top_at": "Γ", "conduction_bottom_at": "zone-boundary point k = (0, 0.5, 1)", "valence_spin_splitting_meV": 0, "valence_spin_splitting_coefficient_α_eV_Å": 0, "conduction_spin_splitting_meV": 0, "conduction_spin_splitting_coefficient_α_eV_Å": 0}, "structure": {"cell": {"a": 4.305, "c": 36.387}, "sites": [["Ca", "6c", 0, 0, 0.0985], ["Mg", "6c", 0, 0, 0.3073], ["As", "6c", 0, 0, 0.3822], ["Cl", "6c", 0, 0, 0.201]], "relaxed_in": "r²SCAN+rVV10", "starting_structure": "a calculated one from the Alexandria database"}, "ground_state": {"method": "r²SCAN+rVV10", "program": "dft", "energy_above_hull_meV_per_atom": 20, "magnetic_order": "none"}, "notes_on_the_results": {"notes": ["Without the coupling, neither edge is a threefold level that lies clear of the other bands, so no split-off energy is given."]}, "run_times": {"this_property": ["r²SCAN single point, 2 runs (8 atoms): 7 s (64 k-points) and 8 s (196 k-points) on 4 vCPUs (Intel Xeon).", "r²SCAN single point with band energies, 2 runs (8 atoms, 64 k-points): 7 s (bands at 20 k-points) and 11 s (bands at 48 k-points) on 4 vCPUs (Intel Xeon).", "r²SCAN+SOC single point with band energies (8 atoms, 64 k-points, with a search for the band edges over many further k-points): 7 s on 16 vCPUs (Intel Xeon).", "Together these used 4.1 vCPU-minutes."]}}